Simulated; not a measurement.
{"formula": "Pt2AgB", "space_group": "R-3m", "property": "electric field gradients and quadrupole couplings", "method": {"name": "r²SCAN", "program": "dft", "known_error": "These runs use's own PAW data, which differ from the ground state's."}, "notes": ["The gradients are for atoms at rest. Vzz is the tensor's principal value of largest size. A coupling is the size of eQVzz/h, for the isotope's tabulated quadrupole moment Q (Stone, IAEA, INDC(NDS)-0833, 2021).", "Spin–orbit coupling is left out, which can move the gradients at and beside Pt. In our tests it moved some heavy elements' by next to nothing, and Bi's in Bi₂Se₃ by over half.", "We haven't compared a gradient at Pt with measurement, so the known error doesn't cover it."], "caution": "Some of these results are doubtful; see the notes after them.", "structure": {"cell": {"a": 3.143, "c": 20.185}, "sites": [["Pt", "6c", 0, 0, 0.2237], ["Ag", "3a", 0, 0, 0], ["B", "3b", 0, 0, 0.5]], "relaxed_in": "r²SCAN", "starting_structure": "a calculated one from the Alexandria database"}, "values": {"sites": {"Pt": {"Vzz_1e21_V_per_m2": -3.86, "asymmetry": 0.0, "Vzz_axis": "along c"}, "Ag": {"Vzz_1e21_V_per_m2": -7.09, "asymmetry": 0.0}, "B": {"Vzz_1e21_V_per_m2": 0.2, "asymmetry": 0.0, "isotope": "11B", "quadrupole_coupling_size_MHz": 0.193, "highest_NQR_line_MHz": 0.096}}}, "ground_state": {"method": "r²SCAN", "program": "dft", "energy_above_hull_meV_per_atom": 90, "magnetic_order": "none"}, "notes_on_the_results": {"notes": ["By Löwdin's projections in the DFT code, Pt's d orbitals hold 8.94 electrons, and dxy + dx²−y² − (dxz + dyz)/2 − dz² is −0.09, with z along the axis of Vzz. These counts move charge from anions to cations, so they compare only between sites with like neighbours, and to about 0.03 electron. A positive imbalance makes Vzz more positive, but uneven p orbitals, which aren't counted, often outweigh it.", "The gradient at Pt is what is left of large parts that cancel.", "At Ag and B, a coarser mesh of k-points may change the gradient by up to a quarter, or by 0.04 × 10²¹ V/m² where it is small.", "The remaining notes are on the crystal's structure and ground state.", "Another structure of this formula, one from Alexandria in space group Cmcm, lies 90 meV per atom below the crystal."]}, "run_times": {"this_property": ["r²SCAN single point with electric field gradients (4 atoms, 17,150 k-points): 2.2 min on 4 vCPUs (Intel Xeon).", "r²SCAN single point with electric field gradients on a coarser k-mesh as a check (4 atoms, 8,788 k-points): 24 s on 4 vCPUs (Intel Xeon).", "r²SCAN single point (4 atoms, 4,624 k-points): 43 s on 4 vCPUs (Intel Xeon).", "Together these used 13 vCPU-minutes."]}}